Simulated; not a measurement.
{"formula": "Pt2CoGe", "space_group": "Fmmm", "property": "magnetocrystalline anisotropy and orbital moments", "method": {"name": "r²SCAN with spin–orbit coupling, in the projected form, by second variation, summed by tetrahedra", "program": "dft", "known_error": "On 20 ferromagnetic metals in our tests, given their measured structures and orders, it had the measured easy direction for 16 and the anisotropy constant within a factor of two for 10, but another order can reverse its sign. r²SCAN has no unique form for spins that can tilt. On 60 random magnets with small cells, in the DFT code but with smearing, older PAW data and coarser k-meshes, the spin–orbit part in its multicollinear form, which we trust less, differed from the projected form's by a median of 21%, and had the other sign for 6. In the projected form, second variation came within 10% of self-consistent runs for 56 of the 58 of those that had both."}, "notes": ["With so heavy an element, second variation can be a third off a self-consistent result.", "The anisotropy is for 0 K, and includes the dipolar energy. We haven't tested the orbital moments against measurements.", "An element's sites are numbered as they come in the structure.", "The remaining notes are on the crystal's structure and ground state.", "r²SCAN puts the magnetic metals Cr, Fe and Co too low in energy beside many of their compounds, so one that has been made can seem unstable, most of all where that element is among its competing phases.", "r²SCAN can give a metal moments that are too large, or that the real one lacks, and can choose the wrong order."], "structure": {"cell": {"a": 7.477, "b": 7.57, "c": 7.973}, "sites": [["Pt", "8f", 0.25, 0.25, 0.25], ["Pt", "8g", 0.1943, 0, 0], ["Co", "8h", 0, 0.3076, 0], ["Ge", "8i", 0, 0, 0.2589]], "relaxed_in": "r²SCAN", "starting_structure": "a calculated one from the Alexandria database"}, "values": {"anisotropy_constant_MJ_per_m3": 0.92, "anisotropy_energy_meV_per_magnetic_atom": 0.32, "easy_axis": "b", "hard_axis": "c", "direction_is_clear_of_the_k_point_error": true, "orbital_moments_μB": {"spins along b": {"Pt2": -0.002, "Co": 0.042, "Ge": 0.004}, "spins along a": {"Pt2": 0.009, "Co": 0.034, "Ge": 0.002}}}, "ground_state": {"method": "r²SCAN", "program": "dft", "energy_above_hull_meV_per_atom": 90, "magnetic_order": "antiferromagnetic"}, "notes_on_the_results": {"notes": ["In the calculated order, spins are parallel out to 2.91 Å, and opposed in all of the Co–Co pairs at 3.84 Å and in none at 4.08 Å. The real crystal's pattern can be another.", "Spin–orbit coupling is added to the collinear state by second variation. In r²SCAN the spin moments within atomic spheres are Co ±1.71 μB.", "The easiest direction is b. Spins along a cost 0.322 meV per magnetic atom more, and along c, the hardest, 0.999. The barrier between the first two is K = 0.92 MJ/m³, to within about 0.09 from the k-points and how they are summed.", "In meV per magnetic atom, the energy along a less that along b is made of +0.366 from spin–orbit coupling in second variation with smearing, −0.064 from removing the smearing and +0.020 from the dipolar fields between the atoms (without a sample's shape). Half the change in each element's spin–orbit energy is Pt +0.240, Co +0.130, Ge −0.009. That splits what two elements cause together equally between them, and would add up to the first part if second order were exact.", "Orbital moments are means over a site's atoms, projected on orthogonalised (Löwdin) atomic orbitals, in second variation, and positive where parallel to the atom's spin.", "The dipolar part is summed over the spin density of the run without spin–orbit coupling. It leaves out each atom's field on itself, taking an atom to be all the points that lie nearest to it. With touching spheres as the atoms, it would be +0.019 meV per magnetic atom, in place of +0.020.", "In its projected form, r²SCAN sees the spin density only along the direction that is being tested, so a tilt of the spins away from that direction has no exchange field.", "The finest k-mesh has 6,615 points. The directions' energies are summed on it by tetrahedra, which have no smearing but converge more slowly with the k-mesh. The density, the spin and orbital moments and the elements' shares have a Gaussian smearing of 0.1 eV. The PAW data and the cutoff, of 627 eV, are the defaults of the DFT code."]}, "run_times": {"this_property": ["r²SCAN single point (16 atoms, 245 k-points, spin-polarised): 66 s on 8 vCPUs (Intel Xeon).", "NumPy and SciPy, dipolar sum over the spin density: 9 s on 8 vCPUs (Intel Xeon).", "r²SCAN single point with force-theorem magnetic anisotropy, continued from the converged state, 2 runs (16 atoms, 245 k-points, spin-polarised): 7.7 min (1,960-point k-mesh for the non-self-consistent bands) and 17 min (6,615-point k-mesh for the non-self-consistent bands) on 8 vCPUs (Intel Xeon).", "Together these used 3.5 vCPU-hours."]}}